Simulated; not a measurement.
{"property": "XPS core-level shifts at a defect", "host": "tetragonal SrTiO₃", "formula": "SrTiO3", "space_group": "I4/mcm", "defect": "Al on a site of Ti next to an interstitial H", "symbol": "Al_Ti–H_i(0)", "charge": 0, "series": ["Core-level shifts of Al in tetragonal SrTiO₃", "Core-level shifts of the host's atoms around a guest on a site of Ti next to an interstitial H in tetragonal SrTiO₃"], "method": "Every value is calculated by DFT, and not measured, in the plane-wave PAW program VASP 6.6.1. The cell has 130 sites, on a lattice from r²SCAN in our DFT code, with one mean-value k-point, a cutoff of 410 eV and the PAW files Al_GW, H, O, Sr_sv and Ti_sv. The start is the lowest state of this charge in an earlier search of many sites, shapes and spins, in r²SCAN and HSE06. Its relaxation is in the meta-GGA r²SCAN, as a closed shell. That state's bonds, charges and core levels are used to choose at most three atoms, within 5.5 Å of the defect. On that structure, r²SCAN, the screened hybrid HSE06 and the GGA PBEsol give each one's binding energy as the difference of two total energies (ΔSCF), without and with a whole core hole. Its electron leaves the cell, the valence electrons relax, and the atoms and the other core electrons are held. The hole has no spin, and there is no spin–orbit coupling. Such an energy holds a constant of the PAW file, so only its shift is given, from a reference in the same supercell. Our own code aligns each cell with the perfect one by its far atoms' core levels, and takes out the potential of a charged defect's images, as Kumagai and Oba's point charges (Phys. Rev. B 89, 195205) in the crystal's calculated static permittivity. Bader charges are from critic2, with the smooth valence density summed in the whole density's basins, so they can differ from all-electron ones. The warm-ups start from neutral atoms' density, which in a charged cell draws a harmless warning from VASP's mixer (BRMIX).", "definitions": "A positive shift is to a higher binding energy. It's that between two peaks of one sample, with one Fermi level, in the limit of few defects. A defect that moves the Fermi level also moves all the peaks together, which isn't counted. A charged defect's own potential is counted, with no screening by free carriers or by a nearby defect of the other sign. The initial-state part is from the Kohn–Sham core level in the ground state, and the screening part is the rest, which is negative where the electrons screen the hole better than at the reference. The final state is the one that an SCF with a closed shell reached, and there are no satellites, widths or intensities. Few atoms lie beside a dilute defect, so a shift doesn't show that its peak could be seen. A small v is a vacancy.", "lab_check": "This method missed its lab check, whose mark was a mean miss of 25%. On 36 shifts of a host's atom with one or two known bonds changed, r²SCAN's mean miss was 0.63 eV, or 56% of the measured shifts' mean size (59% in HSE06 and 52% in PBEsol). Of the 34 that were measured at 0.3 eV or more, it gave 33 the right sign and 1 almost no shift, but it gave the smaller shift of Si–H in silicon the wrong sign. All are lines of O, C, Si, Ge or As, so no metal's line was checked, and none was measured at a lone defect in a bulk crystal. They are of the same bond at a surface, at an interface or in a film, where its strain, screening and charge differ. Our shift was too large in 13 of the 14 where our defect was charged (mostly O–H), and too small in 15 of the 22 where it was neutral. On 6 shifts between two forms of a guest, mostly in heavily doped or implanted samples, r²SCAN's mean miss was 2.55 eV (89%), with every sign right. Most of that miss is from two shifts in SiO₂ between forms of opposite charge, which it made about 2.5 times too large.", "known_error": "In our tests in r²SCAN, a cell about twice as large moved 35 shifts at 16 charged defects by a mean 0.02 eV (1.5% of their mean size) and at most 0.08, and 12 shifts at 6 neutral ones by a mean 0.04 eV (6%) and at most 0.15, at a deep defect in silicon. A cutoff of 600 eV with harder PAW files for the light elements moved 20 shifts by a mean 0.01 eV (0.7%). Like atoms' core levels in the perfect cells differ by up to 0.04 eV, and mostly by under 0.01, so a shift of under 0.1 eV means little. Searching 61 defects again, with three times the random moves, found a lower state at 7 of their 183 stable charges (4%).", "notes": ["H has no core level.", "In our tests on a few gas molecules, the frozen core of this PAW file for Al put two Al 2p shifts a mean 0.15 eV (12%) off all-electron ΔSCF's in PySCF."], "lines": [{"line": "Al 2p", "atom": "Al1", "which": "the defect's own Al", "neighbours_in_r²SCAN": "6 O at 1.86 to 1.95 Å", "Bader_charge_in_r²SCAN_e": 2.52, "against": "the line of Al_Ti(-1) in the same crystal", "shift_eV": {"r²SCAN": 0.08, "HSE06": 0.08, "PBEsol": 0.06}, "agreement_between_methods": "The three methods agree that it's within 0.1 eV of zero. They span 0.02 eV.", "parts_in_r²SCAN_eV": {"initial_state": 0.05, "screening": 0.03}, "alignment_and_images_included_in_r²SCAN_eV": 0.03, "reference_sites_in_r²SCAN": [{"neighbours": "6 O at 1.92 to 1.94 Å", "Bader_charge_e": 2.52}]}, {"line": "O 1s", "atom": "O3", "which": "an O that is bonded to H, and is on or near a site of its own, 1.0 Å from the nearest part of the defect", "neighbours_in_r²SCAN": "1 H at 0.97 Å, 1 Al at 1.95 Å, 1 Ti at 2.23 Å and 4 Sr at 2.65 to 3.00 Å", "Bader_charge_in_r²SCAN_e": -1.44, "against": "the line of O on the same kind of site in the perfect crystal", "shift_eV": {"r²SCAN": 2.23, "HSE06": 2.19, "PBEsol": 2.04}, "shift_from_the_mean_line_of_all_its_sites_eV": {"r²SCAN": 2.24, "HSE06": 2.2, "PBEsol": 2.05}, "agreement_between_methods": "The three methods agree on the sign. They span 0.19 eV, or 9% of their mean size.", "parts_in_r²SCAN_eV": {"initial_state": 1.08, "screening": 1.15}, "alignment_and_images_included_in_r²SCAN_eV": -0.02, "reference_sites_in_r²SCAN": [{"share": 0.67, "neighbours": "2 Ti at 1.96 Å and 4 Sr at 2.67 to 2.85 Å", "Bader_charge_e": -1.31, "shift_from_the_mean_eV": 0.0}, {"is_this_atom's": true, "share": 0.33, "neighbours": "2 Ti at 1.96 Å and 4 Sr at 2.76 Å", "Bader_charge_e": -1.31, "shift_from_the_mean_eV": 0.01}]}, {"line": "Sr 3d", "atom": "Sr11", "which": "the Sr whose bonds the defect changes most, or one of several such, which is on or near a site of its own, 2.4 Å from the nearest part of the defect", "neighbours_in_r²SCAN": "1 H at 2.40 Å and 12 O at 2.57 to 3.00 Å", "Bader_charge_in_r²SCAN_e": 1.61, "against": "the line of Sr in the perfect crystal", "shift_eV": {"r²SCAN": -0.06, "HSE06": -0.06, "PBEsol": -0.06}, "agreement_between_methods": "The three methods agree that it's within 0.1 eV of zero. They span 0.00 eV.", "parts_in_r²SCAN_eV": {"initial_state": -0.02, "screening": -0.04}, "alignment_and_images_included_in_r²SCAN_eV": -0.02, "reference_sites_in_r²SCAN": [{"neighbours": "12 O at 2.67 to 2.85 Å", "Bader_charge_e": 1.63}]}], "structure_in_r²SCAN": {"shape": "One Al lies on a 6-fold site of Ti, with 6 O at 1.86 to 1.95 Å and 1 H at 2.24 Å. One H lies between the sites, with 1 O at 0.97 Å. Those two atoms are 2.24 Å apart.", "largest_force_eV_per_Å": 0.02, "triplet_above_the_closed_shell_at_this_structure_and_k_point_eV": 2.62, "nearest_and_most_shifted_atoms": {"columns": "atom, x, y and z (Å from the defect's middle), Bader charge (e), and initial-state shift (eV; Al 2p, O 1s, Sr 3d and Ti 2p) from its own site in the perfect crystal, or for one of the defect's own atoms from its reference", "rows": ["Al1 0.296 -0.291 -1.042 +2.52 +0.05", "H2 -0.296 0.291 1.042 +0.60 –", "O3 0.383 -0.388 0.902 -1.44 +1.08", "O4 0.204 -0.178 -2.898 -1.42 -0.14", "O5 1.634 -1.648 -1.071 -1.41 -0.15", "O6 -1.082 -1.635 -0.988 -1.41 -0.20", "O7 1.660 1.069 -0.968 -1.40 -0.18", "O8 -1.048 1.077 -0.773 -1.41 -0.12", "O9 -1.070 1.061 2.675 -1.32 +0.05", "Ti10 0.305 -0.273 3.124 +2.26 -0.17", "Sr11 -2.617 -0.322 1.030 +1.61 -0.02", "Sr12 0.337 2.613 1.042 +1.61 -0.02", "O13 1.650 1.101 2.950 -1.31 -0.04", "O14 -1.074 -1.661 2.973 -1.31 -0.01", "O15 -2.570 2.597 1.000 -1.29 -0.04", "Sr16 3.044 -0.270 -2.866 +1.62 -0.03", "O17 0.177 -0.147 4.932 -1.27 +0.37"]}, "references": {"Al_Ti(-1)": "One Al lies on a 6-fold site of Ti, with 6 O at 1.92 to 1.94 Å."}, "primitive_cell_Å": ["-5.5178 0.0000 0.0000", "0.0000 -5.5178 0.0000", "2.7589 2.7589 3.9129"], "supercell_matrix": [[-2, 1, 0], [-1, -1, 1], [2, 1, 3]], "nearest_image_Å": 12.3}, "run_times": ["r²SCAN relaxation in VASP, with core levels and a triplet's single point, 2 runs (130 to 131 atoms): 1,237 to 1,420 s each on 16 vCPUs (AMD EPYC).", "r²SCAN relaxation of the perfect cell in VASP, with core levels and Bader charges (130 atoms): 259 s on 16 vCPUs (AMD EPYC).", "r²SCAN single point in VASP, and its Bader charges in critic2, 3 runs (130 to 131 atoms): 144 to 336 s each on 16 vCPUs (AMD EPYC).", "r²SCAN single points without a core hole and with each, in VASP, from a semilocal warm-up, 4 runs (130 to 131 atoms): 279 to 885 s each on 16 vCPUs (AMD EPYC, Intel Xeon).", "HSE06 single point without a core hole, in VASP, from a semilocal warm-up, 3 runs (130 to 131 atoms): 776 to 1,361 s each on 16 vCPUs (AMD EPYC, Intel Xeon).", "HSE06 single point with a core hole, in VASP, from a semilocal warm-up, 7 runs (130 to 131 atoms): 908 to 1,293 s each on 16 vCPUs (AMD EPYC, Intel Xeon).", "PBEsol single points without a core hole and with each, in VASP, from a semilocal warm-up, 4 runs (130 to 131 atoms): 173 to 701 s each on 16 vCPUs (AMD EPYC).", "PBEsol single point without a core hole, in VASP, from a semilocal warm-up (130 atoms): 203 s on 16 vCPUs (AMD EPYC)."]}